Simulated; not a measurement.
{"formula": "Sc6Co5Ni", "space_group": "Cmmm", "property": "magnetic ground state among collinear orders", "method": {"name": "r²SCAN", "program": "dft", "known_error": "On metals of V to Ni other than oxides and halides in our tests, it told rightly whether a magnet has a net moment or is an antiferromagnet in 82 of 96, made strong magnets' net moments 14% too large on average, and gave moments to 13 of 22 that have no magnetic order. Its competing phases and elements may have used any of our builds. Put on one zero, their energies agreed within 0.13 meV per atom in nine of ten, but about one magnetic run in fifty ended in another state."}, "notes": ["The moments are spins alone, and a site's is that within a sphere whose radius is about 0.4 of its atom's shortest bond.", "A label such as Sc1 counts that element's sites, in the structure's order.", "The polarisation is averaged over about 0.1 eV.", "Moments that are too large can reverse the polarisation's sign, as they do in iron.", "In our tests r²SCAN made most magnetic metals' net moments too large, a few by over half. A weak moment can be several times too large, and even a large one may not be real."], "caution": "Some of these results are doubtful; see the notes after them.", "structure": {"cell": {"a": 4.451, "b": 13.348, "c": 6.29}, "sites": [["Sc", "4k", 0, 0, 0.2465], ["Sc", "8n", 0, 0.3318, 0.2483], ["Co", "2b", 0.5, 0, 0], ["Co", "4i", 0, 0.166, 0], ["Co", "4j", 0, 0.1662, 0.5], ["Ni", "2c", 0.5, 0, 0.5]], "relaxed_in": "r²SCAN", "starting_structure": "a calculated one from the Alexandria database"}, "values": {"magnetic_order": "ferromagnetic", "kind_of_order_is_decided_in_this_method": true, "net_moment_μB_per_formula_unit": 1.74, "magnetisation_T": 0.11, "site_moments_μB": {"Sc1": -0.32, "Sc2": -0.34, "Co1": 1.21, "Co2": 1.17, "Co3": 1.21, "Ni": 0.45}, "spin_polarisation_at_fermi_level_percent": 37, "list_of_orders": [{"order": "parallel spins", "energy_meV_per_magnetic_atom": 0}, {"order": "spins opposed in none of the Co1–Co2 pairs at 3.14 Å, none of the Co3–Ni pairs at 3.14 Å and all of the Co1–Ni pairs at 3.14 Å (0.2 μB on Ni)", "energy_meV_per_magnetic_atom": 19.3}, {"order": "spins opposed in half of the Co1–Co2 pairs at 3.14 Å, half of the Co3–Ni pairs at 3.14 Å and none of the Co1–Ni pairs at 3.14 Å (0.3 μB on Ni)", "energy_meV_per_magnetic_atom": 35}, {"order": "spins opposed in all of the Co1–Co2 pairs at 3.14 Å, none of the Co3–Ni pairs at 3.14 Å and all of the Co1–Ni pairs at 3.14 Å (0.2 μB on Ni)", "energy_meV_per_magnetic_atom": 51}]}, "ground_state": {"method": "r²SCAN", "program": "dft", "energy_above_hull_meV_per_atom": 0}, "notes_on_the_results": {"notes": ["By their coarse meshes of k-points, the list's energies can be several meV off.", "The opposed moments on Sc are too small to count in the order's name, and over 0.5 μB they would make it ferrimagnetic.", "This is the lowest state found from 37 collinear starts. The list's distances and energies, per Co, are from rougher runs with fewer k-points, on the structure relaxed from parallel spins. With the two compared states relaxed and with the full k-points, the best other state lies 14.7 meV per Co higher. The list leaves out further states, from +36 up."]}}